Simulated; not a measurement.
{"property": "XPS core-level shifts at a defect", "host": "wurtzite AlN", "formula": "AlN", "space_group": "P6_3mc", "defect": "B on a site of Al next to Ge on a site of Al", "symbol": "B_Al–Ge_Al(-1)", "charge": -1, "series": ["Core-level shifts of B in wurtzite AlN", "Core-level shifts of Ge in wurtzite AlN", "Core-level shifts of the host's atoms around a guest on a site of Al next to Ge on a site of Al in wurtzite AlN"], "method": "Every value is calculated by DFT, and not measured, in the plane-wave PAW program VASP 6.6.1. The cell has 160 sites, on a lattice from r²SCAN in our DFT code, with one mean-value k-point, a cutoff of 410 eV, a finer grid for the density than usual and the PAW files Al_GW, B_GW, Ge_d_GW and N. The start is the lowest state of this charge in an earlier search of many sites, shapes and spins, in r²SCAN and HSE06. Its relaxation is in the meta-GGA r²SCAN, as a closed shell. That state's bonds, charges and core levels are used to choose at most three atoms, within 5.5 Å of the defect. On that structure, r²SCAN, the screened hybrid HSE06 and the GGA PBEsol give each one's binding energy as the difference of two total energies (ΔSCF), without and with a whole core hole. Its electron leaves the cell, the valence electrons relax, and the atoms and the other core electrons are held. The hole has no spin, and there is no spin–orbit coupling. Such an energy holds a constant of the PAW file, so only its shift is given, from a reference in the same supercell. Our own code aligns each cell with the perfect one by its far atoms' core levels, and takes out the potential of a charged defect's images, as Kumagai and Oba's point charges (Phys. Rev. B 89, 195205) in the crystal's calculated static permittivity. Bader charges are from critic2, with the smooth valence density summed in the whole density's basins, so they can differ from all-electron ones. The warm-ups start from neutral atoms' density, which in a charged cell draws a harmless warning from VASP's mixer (BRMIX).", "definitions": "A positive shift is to a higher binding energy. It's that between two peaks of one sample, with one Fermi level, in the limit of few defects. A defect that moves the Fermi level also moves all the peaks together, which isn't counted. A charged defect's own potential is counted, with no screening by free carriers or by a nearby defect of the other sign. The initial-state part is from the Kohn–Sham core level in the ground state, and the screening part is the rest, which is negative where the electrons screen the hole better than at the reference. The final state is the one that an SCF with a closed shell reached, and there are no satellites, widths or intensities. Few atoms lie beside a dilute defect, so a shift doesn't show that its peak could be seen. A small v is a vacancy.", "lab_check": "This method missed its lab check, whose mark was a mean miss of 25%. On 36 shifts of a host's atom with one or two known bonds changed, r²SCAN's mean miss was 0.63 eV, or 56% of the measured shifts' mean size (59% in HSE06 and 52% in PBEsol). Of the 34 that were measured at 0.3 eV or more, it gave 33 the right sign and 1 almost no shift, but it gave the smaller shift of Si–H in silicon the wrong sign. All are lines of O, C, Si, Ge or As, so no metal's line was checked, and none was measured at a lone defect in a bulk crystal. They are of the same bond at a surface, at an interface or in a film, where its strain, screening and charge differ. Our shift was too large in 13 of the 14 where our defect was charged (mostly O–H), and too small in 15 of the 22 where it was neutral. On 6 shifts between two forms of a guest, mostly in heavily doped or implanted samples, r²SCAN's mean miss was 2.55 eV (89%), with every sign right. Most of that miss is from two shifts in SiO₂ between forms of opposite charge, which it made about 2.5 times too large.", "known_error": "In our tests in r²SCAN, a cell about twice as large moved 35 shifts at 16 charged defects by a mean 0.02 eV (1.5% of their mean size) and at most 0.08, and 12 shifts at 6 neutral ones by a mean 0.04 eV (6%) and at most 0.15, at a deep defect in silicon. A cutoff of 600 eV with harder PAW files for the light elements moved 20 shifts by a mean 0.01 eV (0.7%). Like atoms' core levels in the perfect cells differ by up to 0.04 eV, and mostly by under 0.01, so a shift of under 0.1 eV means little. Searching 61 defects again, with three times the random moves, found a lower state at 7 of their 183 stable charges (4%).", "notes": ["In our test on one pair of gas molecules, the frozen core of this PAW file for B made the B 1s shift 7% larger than all-electron ΔSCF's in PySCF."], "lines": [{"line": "B 1s", "atom": "B1", "which": "the defect's own B", "neighbours_in_r²SCAN": "3 N at 1.39 to 1.57 Å", "Bader_charge_in_r²SCAN_e": 2.15, "against": "the line of B_Al(0) in the same crystal", "shift_eV": {"r²SCAN": -2.08, "HSE06": -2.07, "PBEsol": -2.06}, "agreement_between_methods": "The three methods agree on the sign. They span 0.02 eV, or 1% of their mean size.", "parts_in_r²SCAN_eV": {"initial_state": -1.95, "screening": -0.13}, "alignment_and_images_included_in_r²SCAN_eV": -0.41, "reference_sites_in_r²SCAN": [{"neighbours": "4 N at 1.66 to 1.68 Å", "Bader_charge_e": 2.16}]}, {"line": "Ge 2p", "atom": "Ge2", "which": "the defect's own Ge", "neighbours_in_r²SCAN": "3 N at 2.00 to 2.05 Å", "Bader_charge_in_r²SCAN_e": 1.04, "against": "the line of Ge_Al(+1) in the same crystal", "shift_eV": {"r²SCAN": -2.63, "HSE06": -2.61, "PBEsol": -2.47}, "agreement_between_methods": "The three methods agree on the sign. They span 0.16 eV, or 6% of their mean size.", "parts_in_r²SCAN_eV": {"initial_state": -2.38, "screening": -0.25}, "alignment_and_images_included_in_r²SCAN_eV": -0.87, "reference_sites_in_r²SCAN": [{"neighbours": "4 N at 1.87 to 1.88 Å", "Bader_charge_e": 2.03}]}, {"line": "N 1s", "atom": "N3", "which": "the N whose bonds the defect changes most, or one of several such, which is on or near a site of its own, 1.4 Å from the nearest part of the defect", "neighbours_in_r²SCAN": "1 B at 1.39 Å and 2 Al at 1.84 to 1.85 Å", "Bader_charge_in_r²SCAN_e": -2.28, "against": "the line of N in the perfect crystal", "shift_eV": {"r²SCAN": -1.63, "HSE06": -1.64, "PBEsol": -1.49}, "agreement_between_methods": "The three methods agree on the sign. They span 0.15 eV, or 9% of their mean size.", "parts_in_r²SCAN_eV": {"initial_state": -1.46, "screening": -0.17}, "alignment_and_images_included_in_r²SCAN_eV": -0.46, "reference_sites_in_r²SCAN": [{"neighbours": "4 Al at 1.89 to 1.90 Å", "Bader_charge_e": -2.41}]}], "structure_in_r²SCAN": {"shape": "One B lies 0.67 Å from a 4-fold site of Al, with 3 N at 1.39 to 1.57 Å. One Ge lies on a 4-fold site of Al, with 3 N at 2.00 to 2.05 Å. Those two atoms are 3.41 Å apart.", "largest_force_eV_per_Å": 0.02, "triplet_above_the_closed_shell_at_this_structure_and_k_point_eV": 2.43, "nearest_and_most_shifted_atoms": {"columns": "atom, x, y and z (Å from the defect's middle), Bader charge (e), and initial-state shift (eV; Al 2p, B 1s, Ge 2p and N 1s) from its own site in the perfect crystal, or for one of the defect's own atoms from its reference", "rows": ["B1 -1.006 0.593 -1.244 +2.15 -1.95", "Ge2 1.006 -0.592 1.244 +1.04 -2.38", "N3 -1.038 0.615 0.142 -2.28 -1.46", "N4 -0.532 1.935 -1.914 -2.37 -0.11", "N5 -1.928 -0.493 -1.913 -2.37 -0.10", "N6 2.715 0.238 0.622 -2.19 -0.19", "N7 1.172 -2.487 0.616 -2.19 -0.23", "N8 1.215 -0.695 3.285 -2.24 -0.49", "Al9 -3.553 0.290 -1.254 +2.41 -0.35", "Al10 -2.027 2.946 -1.253 +2.41 -0.33", "N11 1.235 -0.709 -1.916 -2.31 -1.81", "Al12 -2.022 -0.587 1.139 +2.41 -0.57", "Al13 -0.505 2.073 1.139 +2.41 -0.56", "Al14 -0.394 0.235 3.673 +2.41 -0.28", "Al15 -0.442 2.002 -3.799 +2.41 -0.44", "Al16 -1.949 -0.612 -3.800 +2.41 -0.44", "Al17 1.156 -2.402 -1.299 +2.41 -0.93", "Al18 2.656 0.213 -1.296 +2.41 -0.92", "N19 -0.406 0.239 -4.418 -2.41 -0.59", "N20 -3.653 0.261 0.636 -2.41 -0.71", "N21 -2.056 3.053 0.637 -2.41 -0.70", "Al22 1.135 -0.646 -3.732 +2.41 -0.88"]}, "references": {"B_Al(0)": "One B lies on a 4-fold site of Al, with 4 N at 1.66 to 1.68 Å.", "Ge_Al(+1)": "One Ge lies on a 4-fold site of Al, with 4 N at 1.87 to 1.88 Å."}, "primitive_cell_Å": ["3.1071 0.0000 0.0000", "-1.5536 2.6908 0.0000", "0.0000 0.0000 4.9789"], "supercell_matrix": [[-4, 0, 0], [1, -2, 2], [2, 5, 0]], "nearest_image_Å": 12.4}, "run_times": ["r²SCAN relaxation in VASP, with core levels and a triplet's single point, 3 runs (160 atoms): 373 to 686 s each on 16 vCPUs (AMD EPYC, Intel Xeon).", "r²SCAN relaxation of the perfect cell in VASP, with core levels (160 atoms): 212 s on 16 vCPUs (AMD EPYC).", "r²SCAN single point in VASP, and its Bader charges in critic2, 4 runs (160 atoms): 374 to 738 s each on 16 vCPUs (AMD EPYC, Intel Xeon).", "r²SCAN single points without a core hole and with each, in VASP, from a semilocal warm-up, 4 runs (160 atoms): 349 to 841 s each on 16 vCPUs (AMD EPYC, Intel Xeon).", "HSE06 single point without a core hole, in VASP, from a semilocal warm-up, 4 runs (160 atoms): 484 to 840 s each on 16 vCPUs (AMD EPYC, Intel Xeon).", "HSE06 single point with a core hole, in VASP, from a semilocal warm-up, 6 runs (160 atoms): 332 to 755 s each on 16 vCPUs (AMD EPYC, Intel Xeon).", "PBEsol single points without a core hole and with each, in VASP, from a semilocal warm-up, 4 runs (160 atoms): 109 to 375 s each on 16 vCPUs (AMD EPYC).", "PBEsol single point without a core hole, in VASP, from a semilocal warm-up (160 atoms): 184 s on 16 vCPUs (AMD EPYC)."]}